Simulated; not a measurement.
{"formula": "Cs2ZnGe3Se8", "space_group": "P2_12_12_1", "property": "relaxed structure and ground state", "method": {"name": "PBE", "program": "VASP 6.6.1", "in_general": "The crystal is relaxed with density functional theory in VASP, a plane-wave PAW code, using PBE, a GGA functional, with spin. DFT starts from a learned potential's guess (PET-MAD or PET-OMat) where that lies near the starting structure, and from the starting structure too where the guess goes far. A few collinear magnetic orders are tried wherever a moment survives, and the relaxation keeps the starting symmetry unless such an order lowers it. All this is at 0 K, for perfectly ordered crystals, without zero-point energy, spin–orbit coupling, a Hubbard U or long-range dispersion forces. VASP gives the energies, forces and stresses, and our own optimiser moves the atoms and the cell, with the stress corrected for the finite cutoff."}, "structure": {"cell": {"a": 7.709, "b": 13.785, "c": 18.033}, "sites": [["Cs", "4a", 0.2311, 0.21, 0.3484], ["Cs", "4a", 0.2489, 0.1281, 0.9435], ["Zn", "4a", 0.0089, 0.9922, 0.6481], ["Ge", "4a", 0.0102, 0.5275, 0.3486], ["Ge", "4a", 0.229, 0.5464, 0.6829], ["Ge", "4a", 0.2418, 0.5471, 0.0202], ["Se", "4a", 0.0048, 0.9151, 0.046], ["Se", "4a", 0.0044, 0.9206, 0.2597], ["Se", "4a", 0.0148, 0.106, 0.7559], ["Se", "4a", 0.0173, 0.0977, 0.5345], ["Se", "4a", 0.2196, 0.3789, 0.6408], ["Se", "4a", 0.2416, 0.1249, 0.15], ["Se", "4a", 0.2382, 0.3761, 0.8479], ["Se", "4a", 0.245, 0.3789, 0.061]], "relaxed_in": "PBE", "starting_structure": "a measured one from the Crystallography Open Database", "before_relaxation": {"space_group": "P2_12_12_1", "cell": {"a": 7.576, "b": 12.619, "c": 17.654}, "sites": [["Cs", "4a", 0.2452, 0.1851, 0.3484], ["Cs", "4a", 0.2486, 0.1255, 0.9464], ["Zn", "4a", 0.0125, 0.9973, 0.6516], ["Ge", "4a", 0.0114, 0.5195, 0.3476], ["Ge", "4a", 0.2362, 0.549, 0.679], ["Ge", "4a", 0.2377, 0.5607, 0.0168], ["Se", "4a", 0.003, 0.8973, 0.0482], ["Se", "4a", 0.0045, 0.9037, 0.2612], ["Se", "4a", 0.0162, 0.1115, 0.7648], ["Se", "4a", 0.0212, 0.1159, 0.5392], ["Se", "4a", 0.2362, 0.367, 0.6411], ["Se", "4a", 0.2372, 0.1281, 0.1502], ["Se", "4a", 0.2383, 0.3751, 0.8447], ["Se", "4a", 0.241, 0.379, 0.0536]]}}, "values": {"volume_Å3_per_atom": 34.22, "density_g_per_cm3": 4.09, "formation_energy_eV_per_atom": -0.66, "band_gap_eV": 1.4, "least_direct_gap_eV": 1.4, "magnetic_order": "none"}, "measured": ["Measured at an unlisted temperature: a = 7.576 Å, b = 12.619 Å and c = 17.654 Å (Morris et al., Chemistry of Materials, 2013; COD 4001807). The relaxed volume is 13.5% larger. In the measured cell, the relaxed fractional coordinates put the farthest atom 0.33 Å from its measured place. One Cs atom's nearest Cs in the measured crystal lies at 4.28 Å, and in the relaxed one those two lie 4.97 Å apart. Either the calculation or the measurement may be at fault, since published coordinates are often much less sure than the cell."], "notes_on_the_results": {"notes": ["Relaxed Cs₂ZnGe₃Se₈: space group P2_12_12_1, 56 atoms in the primitive cell, 34.22 Å³ per atom, 4.09 g/cm³", "Neighbours: Cs1 has 9 Se at 3.77 to 4.45 Å [1 more Se at 4.64 Å]. Cs2 has 9 Se at 3.73 to 4.06 Å. Zn has 4 Se (1 at 2.49, 1 at 2.50 and 2 at 2.51 Å) [ZnSe₄ tetrahedron, angles 100 to 115°]. Ge1, Ge2 and Ge3 have 4 Se at 2.33 to 2.46 Å [GeSe₄ tetrahedron, angles 97 to 117°]. Se1 has 2 Ge at 2.41 and 2.46 Å (102° apart) and 3 Cs (1 at 3.86, 1 at 3.95 and 1 at 4.45 Å). Se2 and Se5 have 2 Ge at 2.41 to 2.45 Å (83 to 101° apart) and 2 Cs at 3.88 to 4.13 Å. Se3 and Se6 have 1 Ge at 2.33 to 2.36 Å, 1 Zn at 2.50 to 2.51 Å (Ge–Se–Zn 98 to 105°) and 2 Cs at 3.73 to 3.85 Å. Se4 has 1 Ge at 2.33 Å, 1 Zn at 2.51 Å (Ge–Se–Zn 99°) and 3 Cs (1 at 3.95, 1 at 4.04 and 1 at 4.05 Å). Se7 has 1 Ge at 2.35 Å, 1 Zn at 2.49 Å (Ge–Se–Zn 106°) and 1 Cs at 3.83 Å. Se8 has 2 Ge at 2.43 and 2.44 Å (83° apart) and 3 Cs (1 at 3.83, 1 at 3.89 and 1 at 4.06 Å). The shortest Ge–Ge distance is 3.21 Å and Zn–Ge 3.63 Å.", "Formation energy: −0.660 eV per atom, from bcc Cs (space group Im-3m), hcp Zn (space group P6_3/mmc), Ge (space group Fd-3m) and trigonal Se (space group P3_121).", "Magnetism: no moments survive from a start with parallel spins.", "Band gap (PBE): 1.40 eV, direct, at Γ."]}, "run_times": {"this_calculation": ["The learned potential PET-MAD, first guess at the structure, which DFT may not use (56 atoms): 11 s on 4 vCPUs (Intel Xeon).", "VASP, PBE single point, 2 runs (56 atoms): 7.2 min (4 k-points, spin-polarised, light settings) and 20 min (12 k-points) on 32 vCPUs (AMD EPYC).", "The learned potential PET-OMat, finite-difference Hessian to precondition DFT's relaxation, 2 runs (56 atoms): 23 to 24 s each on 4 vCPUs (AMD EPYC).", "VASP, PBE relaxation, 2 runs (56 atoms, 4 k-points): 17 min (3 steps) and 56 min (10 steps) on 32 vCPUs (AMD EPYC).", "VASP, PBE single point with band energies (56 atoms, 6 k-points, bands at 41 k-points): 43 min on 32 vCPUs (AMD EPYC).", "Together these used 77 vCPU-hours."]}}